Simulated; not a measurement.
{"formula": "PbVO3Cl", "space_group": "Pnma", "property": "the gap's shift by zero-point motion and by warming, and its slope", "method": {"name": "the gap with temperature, starting from the crystal as relaxed in r²SCAN+rVV10", "program": "VASP 6.6.1; our DFT code; the learned potential PET-OMAD; the learned potential PET-MAD", "settings": {"functional": "r2SCAN"}, "run_in": "r²SCAN", "in_general": "Second-order perturbation theory (Allen, Heine and Cardona, non-adiabatic) shifts the ground state's band edges by PBEsol's or r²SCAN's harmonic phonons, corrected for long polar waves. Thermal expansion comes from a learned potential, which relaxes the crystal itself, and its effect from the ground state's method. Anharmonicity, spin–orbit coupling and excitons are omitted. PBE's zero-point shifts mostly lie within 25% of measured ones (Miglio and others, 2020), and slopes are usually too gentle. A run that names no functional takes r²SCAN where the tool allows that for the crystal, and otherwise PBEsol. In our tests on 15 crystals, r²SCAN's zero-point shifts were 40% over measured ones at the median. PBEsol's shifts are ABINIT's or Quantum ESPRESSO 7.5's, with our own pseudopotentials. r²SCAN's are VASP's, from displaced supercells. Our scripts join the sums and work out α, the expansion, supercells' force constants and, outside ABINIT, the longest waves."}, "structure": {"cell": {"a": 10.026, "b": 5.247, "c": 7.093}, "sites": [["Pb", "4c", 0.1743, 0.25, 0.1051], ["V", "4c", 0.0287, 0.25, 0.5684], ["O", "4c", 0.1404, 0.25, 0.7313], ["O", "8d", 0.0894, 0.0061, 0.3875], ["Cl", "4c", 0.3951, 0.25, 0.4461]], "relaxed_in": "r²SCAN+rVV10", "starting_structure": "a measured one from the Crystallography Open Database"}, "values": {"zero-point_shift_of_the_gap_with_r²SCAN's_phonons_in_meV": null, "shift_of_the_gap_at_300_K_from_the_static_crystal's_with_r²SCAN's_phonons_in_meV": null, "change_of_the_gap_with_temperature_near_300_K_with_r²SCAN's_phonons_in_meV/K": null, "change_of_the_gap_with_temperature_near_300_K_at_a_fixed_lattice_with_r²SCAN's_phonons_in_meV/K": null, "zero-point_shift_of_the_gap_at_a_fixed_lattice_with_r²SCAN's_phonons_in_meV": null, "shift_of_the_gap_at_300_K_at_a_fixed_lattice_with_r²SCAN's_phonons_in_meV": null, "band_gap_at_300_K_with_r²SCAN's_phonons_in_eV": null, "Fröhlich_coupling_α_of_the_more_strongly_coupled_carrier_with_r²SCAN's_phonons": null}, "notes_on_the_results": {"notes": ["The gap with temperature, by the non-adiabatic theory of Allen, Heine and Cardona in VASP, with r²SCAN's electrons and harmonic phonons in the ground state's own cell: no result. Its electrons didn't reach self-consistency in r²SCAN."]}, "run_times": {"this_calculation": ["Our DFT code, r²SCAN single point (24 atoms, 54 k-points): 27 s on 4 vCPUs (Intel Xeon).", "Our DFT code, r²SCAN DFPT permittivity and Born charges with their ground state (24 atoms, 54 k-points, further k-points of its own for the field's response): 14 s on 16 vCPUs (AMD EPYC).", "The learned potential PET-OMAD, relaxation, and quasi-harmonic phonons in supercells (24-atom unit cell): 5.8 min on 4 vCPUs (AMD EPYC).", "The learned potential PET-MAD, relaxation, and quasi-harmonic phonons in supercells (24-atom unit cell): 8.1 min on 4 vCPUs (AMD EPYC)."]}}